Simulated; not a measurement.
{"formula": "La2Ru2Si", "space_group": "C2/c", "property": "Mössbauer parameters", "of": {"nucleus": "99Ru"}, "method": {"name": "r²SCAN", "program": "dft", "known_error": "In our tests its isomer shifts missed 11 measured ones by 0.06 mm/s on average, of a range of 1.9."}, "notes": ["The parameters are for atoms at rest. Velocities are for the γ ray of 89.4 keV. The coupling is eQVzz, for the excited level's tabulated quadrupole moment Q of +231 mb (Stone, IAEA, INDC(NDS)-0833, 2021).", "The isomer shift is against Ru metal, from the density at the nucleus by a straight line that is fitted to the measured shifts of 11 sites. Four of those are complex ions, which we calculated in salts of our own choice. We haven't compared this nucleus's calculated couplings with measured ones.", "Where the asymmetry is near 1, the signs and Vzz's axis say little."], "values": {"sites": {"Ru": {"isomer_shift_mm_per_s": -0.14, "quadrupole_coupling_mm_per_s": 1.09, "Vzz_1e21_V_per_m2": 14.1, "asymmetry": 0.83, "Vzz_axis": "at 66° to its shortest bond (to Si)"}}}, "structure": {"cell": {"a": 10.092, "b": 5.995, "c": 7.612, "beta": 110.16}, "sites": [["La", "8f", 0.1508, 0.1446, 0.1556], ["Ru", "8f", 0.1256, 0.3522, 0.5295], ["Si", "4e", 0, 0.5753, 0.25]], "relaxed_in": "r²SCAN", "starting_structure": "a calculated one from the Alexandria database"}, "ground_state": {"method": "r²SCAN", "program": "dft", "energy_above_hull_meV_per_atom": 82, "magnetic_order": "none"}, "notes_on_the_results": {"notes": ["By Löwdin's projections, Ru's d orbitals hold 7.53 electrons, and dxy + dx²−y² − (dxz + dyz)/2 − dz² is −0.14, with z along the axis of Vzz. These counts move charge from anions to cations, so they compare only between sites with like neighbours, and to about 0.03 electron. A positive imbalance makes Vzz more positive, but uneven p orbitals, which aren't counted, often outweigh it."]}, "run_times": {"this_property": ["r²SCAN single point with electric field gradients, 2 runs (10 atoms): 13 s (810 k-points) and 28 s (1,920 k-points) on 16 vCPUs (AMD EPYC).", "r²SCAN single point (10 atoms, 400 k-points): 15 s on 16 vCPUs (AMD EPYC).", "Together these used 15 vCPU-minutes."]}}